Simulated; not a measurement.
{"formula": "K2W(O2)4", "space_group": "R-3c", "property": "orbital make-up of the electronic states", "method": {"name": "r²SCAN, with Löwdin's projections of the states", "program": "our DFT code", "known_error": "In our tests on 61 crystals, our DFT code and VASP agreed within 0.05 eV on a centre and 1 point on a share nine times in ten, but another choice of orbitals often changes a share by 10 to 60% of itself, and typically moves a centre by 0.1 eV, or by 0.3 for an early metal's d and 0.7 for a metal's p."}, "notes": ["Our DFT code projects the states on free atoms' orbitals, made orthogonal by Löwdin's method, and our own script averages over energy, so counts and shares are approximate.", "A shell's centre is the mean energy of the middle 80% of its filled states, over all its element's atoms, and its marks are the means around their 10% and 90% points. Its count includes its share of the bonds, so a formally empty shell has one too.", "What a shell has below the lowest energy that is counted, as in the 2s bands of N, O and F, is left out, so its count can be short.", "Energies are from the valence-band top, and states are counted down to −12 eV, or −17 for K 3p. A shell may have gaps between its marks, so its centre is a mean and needn't be a level. Weight in a distant band can pull a mark far out, and the centre too.", "The shares of the highest filled and the lowest empty state are means over any states that are degenerate with them. Those within 0.3 eV can differ, since a flatter band nearby can outweigh that state.", "The rest of the states lies in shells that aren't named, such as most elements' outer s, or in no orbital, as between the atoms. Most metals' empty p shells aren't projected on, so their neighbours' counts and shares take in part of that weight.", "These states are calculated without spin–orbit coupling, which would split W 5d.", "The remaining notes are on the crystal's structure and ground state.", "The gap in r²SCAN is typically 20 to 30% too narrow, by our tests."], "values": {"filled_shells": {"K 3p": {"electrons_per_atom": 6.0, "centre_eV": -11.76, "lower_mark_eV": -12.0, "upper_mark_eV": -11.5}, "W 5d": {"electrons_per_atom": 2.9, "centre_eV": -4.54, "lower_mark_eV": -6.2, "upper_mark_eV": -2.0}, "O 2p": {"electrons_per_atom": 4.4, "centre_eV": -3.55, "lower_mark_eV": -6.2, "upper_mark_eV": -0.2}}, "shares_within_0.3_eV_of_the_valence_band_top_percent": {"O 2p": 98, "W 5d": 1, "the rest": 1}, "shares_within_0.3_eV_of_the_conduction_band_bottom_percent": {"W 5d": 66, "O 2p": 29, "the rest": 6}, "shares_of_the_highest_filled_state_percent": {"O 2p": 98, "W 5d": 1, "the rest": 1}, "shares_of_the_lowest_empty_state_percent": {"W 5d": 65, "O 2p": 28, "the rest": 7}}, "structure": {"cell": {"a": 11.588, "c": 25.393}, "sites": [["K", "6b", 0, 0, 0], ["K", "12c", 0, 0, 0.1665], ["K", "18e", 0.3527, 0, 0.25], ["W", "18e", 0.6817, 0, 0.25], ["O", "36f", 0.0189, 0.1824, 0.4072], ["O", "36f", 0.0354, 0.2523, 0.8156], ["O", "36f", 0.0575, 0.2359, 0.0452], ["O", "36f", 0.0884, 0.514, 0.3756]], "relaxed_in": "r²SCAN", "starting_structure": "a measured one from the Crystallography Open Database"}, "ground_state": {"method": "r²SCAN", "program": "our DFT code", "energy_above_hull_meV_per_atom": 280, "magnetic_order": "none"}, "notes_on_the_results": {"notes": ["The highest energy at which K 3p holds most of the states is −11.50 eV, and the next band begins 4.95 eV above that."]}, "run_times": {"this_property": ["Our DFT code, r²SCAN single point with density of states (66 atoms, 3×3×3 k-mesh, 6×6×6 k-mesh for the density of states): 2.9 min on 16 vCPUs (Intel Xeon)."]}}